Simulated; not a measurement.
{"formula": "Rb2CuSbCl6", "space_group": "Fm-3m", "property": "orbital make-up of the electronic states", "method": {"name": "r²SCAN+rVV10, with Löwdin's projections of the states", "program": "our DFT code", "known_error": "In our tests on 61 crystals, our DFT code and VASP agreed within 0.05 eV on a centre and 1 point on a share nine times in ten, but another choice of orbitals often changes a share by 10 to 60% of itself, and typically moves a centre by 0.1 eV, or by 0.3 for an early metal's d and 0.7 for a metal's p."}, "notes": ["Our DFT code projects the states on free atoms' orbitals, made orthogonal by Löwdin's method, and our own script averages over energy, so counts and shares are approximate.", "A shell's centre is the mean energy of the middle 80% of its filled states, over all its element's atoms, and its marks are the means around their 10% and 90% points. Its count includes its share of the bonds, so a formally empty shell has one too.", "Energies are from the valence-band top, and states are counted down to −12 eV, or −17 for Rb 4p, Sb 5s, Sb 5p and Cl 3p. A shell may have gaps between its marks, so its centre is a mean and needn't be a level. Weight in a distant band can pull a mark far out, and the centre too.", "The shares of the highest filled and the lowest empty state are means over any states that are degenerate with them. Those within 0.3 eV can differ, since a flatter band nearby can outweigh that state.", "The rest of the states lies in shells that aren't named, such as most elements' outer s, or in no orbital, as between the atoms. Most metals' empty p shells aren't projected on, so their neighbours' counts and shares take in part of that weight.", "These states are calculated without spin–orbit coupling, which would split Rb 4p and Sb 5p.", "The remaining notes are on the crystal's structure and ground state.", "r²SCAN binds monovalent Cu in halides too weakly against divalent Cu and the metal, by 0.3 to 0.5 eV for each Cu atom in our tests against measurement. So it makes the real CuCl, CuBr and CuI unstable, and halides with less Cu too stable.", "r²SCAN+rVV10 puts Cu's and Ag's filled d levels too high, so such a compound's gap is typically 1 to 2 eV too narrow, and can close."], "structure": {"cell": {"a": 10.216}, "sites": [["Rb", "8c", 0.25, 0.25, 0.25], ["Cu", "4a", 0, 0, 0], ["Sb", "4b", 0.5, 0.5, 0.5], ["Cl", "24e", 0.2409, 0, 0]], "relaxed_in": "r²SCAN+rVV10", "starting_structure": "a calculated one from the Open Quantum Materials Database"}, "values": {"filled_shells": {"Rb 4p": {"electrons_per_atom": 6.0, "centre_eV": -11.44, "lower_mark_eV": -11.5, "upper_mark_eV": -11.4}, "Cu 3d": {"electrons_per_atom": 9.8, "centre_eV": -1.45, "lower_mark_eV": -3.4, "upper_mark_eV": -0.8}, "Sb 5s": {"electrons_per_atom": 1.9, "centre_eV": -8.61, "lower_mark_eV": -12.2, "upper_mark_eV": -2.2}, "Sb 5p": {"electrons_per_atom": 2.0, "centre_eV": null, "lower_mark_eV": null, "upper_mark_eV": -2.0}, "Cl 3p": {"electrons_per_atom": 5.6, "centre_eV": -4.17, "lower_mark_eV": -6.1, "upper_mark_eV": -2.9}}, "shares_within_0.3_eV_of_the_valence_band_top_percent": {"Cu 3d": 53, "Cl 3p": 35, "Sb 5s": 8, "Sb 5p": 2, "the rest": 2}, "shares_within_0.3_eV_of_the_conduction_band_bottom_percent": {"Sb 5p": 56, "Cl 3p": 10, "Cu 3d": 1, "the rest": 33}, "shares_of_the_highest_filled_state_percent": {"Cu 3d": 51, "Cl 3p": 38, "Sb 5s": 9, "the rest": 2}, "shares_of_the_lowest_empty_state_percent": {"Sb 5p": 57, "Cl 3p": 6, "Cu 3d": 1, "the rest": 36}}, "ground_state": {"method": "r²SCAN+rVV10", "program": "our DFT code", "energy_above_hull_meV_per_atom": 19, "magnetic_order": "none"}, "notes_on_the_results": {"notes": ["Part of Sb 5p lies far down, among the s bands, which pull its lower mark down to −16.5 eV, and can pull its centre too, which comes out at −6.96 eV, so neither is given as a value.", "The highest energy at which Rb 4p holds most of the states is −11.36 eV, and the next band begins 0.70 eV above that."]}, "run_times": {"this_property": ["Our DFT code, r²SCAN+rVV10 single point with density of states (10 atoms, 5×5×5 k-mesh, 10×10×10 k-mesh for the density of states): 23 s on 16 vCPUs (Intel Xeon)."]}}